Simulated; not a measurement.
{"formula": "CaH4C4O6", "space_group": "C222_1", "property": "refractive index and optical absorption", "method": {"name": "r²SCAN by independent particles, moved to HSE06's gap, without excitons, local fields, phonons or spin–orbit coupling", "program": "dft", "known_error": "In our tests on 54 crystals with direct gaps over 1.2 eV, it missed the refractive index measured below the gap by 3% on average, while Abbe numbers were about a quarter too high, and absorption near the edge was often only half the measured."}, "notes": ["Local fields, which are strong in a molecule or a molecular ion, would lower the index most along its bonds, and can halve the birefringence, though they hardly changed a carbonate's.", "The onsets share the error of HSE06's gap. In our tests on 19 crystals other than halides to which it gave over 6 eV, HSE06 missed the measured gap, mostly an edge of absorption, by 0.65 eV on average, and was usually too narrow.", "The remaining notes are on the crystal's structure and ground state.", "The gap in r²SCAN is typically 20 to 30% too narrow, by our tests."], "values": {"refractive_index_at_long_wavelengths": 1.65, "electronic_permittivity": 2.72, "refractive_index_at_589_nm": 1.67, "refractive_index_at_589_nm_by_polarisation": {"along a": 1.74, "along b": 1.67, "along c": 1.58}, "birefringence_at_long_wavelengths": 0.152, "birefringence_at_589_nm": 0.161, "abbe_number": 61, "onset_of_direct_absorption_at_1_per_μm_eV": 6.65, "onset_above_band_gap_eV": 0.1, "onset_of_direct_absorption_at_10_per_μm_eV": 6.78, "direct_absorption_at_589_nm_per_μm": 0, "efficiency_of_an_ideal_solar_cell_0.5_μm_thick_by_direct_absorption_percent": 0.0}, "structure": {"cell": {"a": 7.64, "b": 9.894, "c": 7.206}, "sites": [["Ca", "4b", 0, 0.0883, 0.25], ["H", "8c", -0.0043, 0.3828, 0.5421], ["H", "8c", 0.1597, 0.4502, 0.2614], ["C", "8c", 0.0681, 0.3623, 0.6702], ["C", "8c", 0.1571, 0.2253, 0.6462], ["O", "8c", 0.0679, 0.1323, 0.5738], ["O", "8c", 0.1873, 0.2856, 0.2021], ["O", "8c", 0.2002, 0.4588, 0.7019]], "relaxed_in": "r²SCAN", "starting_structure": "a measured one from the Crystallography Open Database"}, "ground_state": {"method": "r²SCAN", "program": "dft", "energy_above_hull_meV_per_atom": 137, "magnetic_order": "none"}, "notes_on_the_results": {"notes": ["Every transition is moved up by 1.32 eV, which makes the least direct gap 6.63 eV, as in HSE06. The band gap in HSE06 is 6.54 eV, and without phonons nothing is absorbed between the two.", "The transition across r²SCAN's least direct gap, at Γ, is weak: its Kane energy 2|p|²/m is 0.01 eV, as a mean over polarisations (0.00 along a, 0.03 along b and 0.00 along c). The first transition at that point whose mean Kane energy is 1 eV or more lies 0.99 eV higher.", "Some polarisation reaches 1 per μm at 6.63 eV, and at 6.79 eV all of them do, a spread of 0.16 eV. By axis, it is first reached at 6.63 eV along a, 6.79 eV along b and 6.67 eV along c.", "Up to 14 eV, the mean ε₂, smoothed, has peaks of 3.3 at 8.3 eV and 2.9 at 10.5 eV."]}, "run_times": {"this_property": ["HSE06 single point with band energies (30 atoms, 3×3×3 k-mesh, bands at 7 k-points): 33 s on 16 vCPUs (AMD EPYC).", "r²SCAN single point with independent-particle optics, 2 runs (30 atoms, 60 k-points): 32 s (1 k-point for the optics, 58 empty bands) and 6.0 min (80 empty bands) on 4 vCPUs (AMD EPYC).", "Together these used 35 vCPU-minutes."]}}